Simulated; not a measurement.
{"formula": "Mg2Ga", "space_group": "P-62c", "property": "surface energy and work function", "of": {"face": "(0 0 0 1)", "terminations": ["half a plane of Ga, with 3 Mg at 0.24 Å beneath it as cut", "half a plane of Ga, with Mg3Ga at 1.48 Å beneath it as cut"]}, "method": {"name": "r²SCAN on a slab", "program": "dft", "known_error": "In our r²SCAN tests, work functions were 0.2 eV too low on average and up to 0.7 (37 faces of 16 crystals), and five elements' mean surface energies within 21% of measurement; compounds' are untested."}, "notes": ["The surface stress is rough: in our test on one face of a metal, it went from 0.8 to 1.9 N/m with the mesh and the thickness.", "The cut leaves half of one plane on each side, and a face that ends in a whole plane can have very different values.", "The cut breaks 29.1 Mg–Mg (3.07 to 3.45 Å), 20.4 Mg–Ga (2.75 to 2.99 Å) and 1.0 Ga–Ga (2.96 Å) bonds per nm², for the two new faces together.", "The slab's two sides differ, so its energy and stress are their means, and any pair of numbers is in the order of the terminations.", "The slab is bare and stoichiometric. A learned potential (PET-OMat) chose its cut and starting positions, from which r²SCAN relaxed it, with its middle held. A reconstruction may have been missed, and no other thickness was tried."], "caution": "Some of these results are doubtful; see the notes after them.", "structure": {"cell": {"a": 7.718, "c": 6.869}, "sites": [["Mg", "6g", 0.2777, 0, 0], ["Mg", "6h", 0.0219, 0.6269, 0.25], ["Ga", "2b", 0, 0, 0.25], ["Ga", "4f", "1/3", "2/3", 0.5347]], "relaxed_in": "r²SCAN", "starting_structure": "a measured one from the Crystallography Open Database", "slab": {"atoms": 72, "thickness_A": 13.7, "surface_cell": {"a": 7.72, "b": 13.37, "gamma": 90.0}}}, "values": {"mean_surface_energy_J_per_m2": 0.83, "work_function_eV": [3.34, 3.74], "mean_tensile_surface_stress_averaged_over_directions_N_per_m": 0.7, "outer_atoms_move_out_from_slab_middle_A": [{"Ga": -0.62}, {"Ga": -0.33}]}, "ground_state": {"method": "r²SCAN", "program": "dft", "energy_above_hull_meV_per_atom": 0, "magnetic_order": "none"}, "notes_on_the_results": {"notes": ["Relaxing forms new Ga–Ga bonds of 2.51 Å in place of severed ones.", "It moves Ga atoms by up to 2.7 Å, so the values are of a face that has rearranged, and may no longer end as it was cut.", "Another cut of this face gives 0.79 J/m², as the mean of its two sides."]}, "run_times": {"this_property": ["The learned potential PET-OMat, first guess at the structure, which DFT may not use (18 atoms): 7 s on 4 vCPUs (Intel Xeon).", "The learned potential PET-OMat, screening and relaxations of candidate slabs, 5 runs: from 80 s (at most 112 atoms, 1 face) to 2.8 min (at most 112 atoms, 12 faces) on 16 vCPUs, summing to 8.7 min.", "r²SCAN relaxation in a fixed cell, 5 runs (cell with vacuum): from 24 s (36 atoms, 25 k-points, 4 steps) to 6.3 min (72 atoms, 15 k-points, 14 steps) on 16 vCPUs (AMD EPYC), summing to 13 min.", "r²SCAN single point, 7 runs: from 26 s (36 atoms, 49 k-points, cell with vacuum) to 4.6 min (108 atoms, 24 k-points, cell with vacuum) on 16 vCPUs (AMD EPYC), summing to 13 min.", "r²SCAN single point, 2 runs: 73 s (18 atoms, 560 k-points) and 3.0 min (36 atoms, 336 k-points) on 16 vCPUs (AMD EPYC).", "r²SCAN single point (18 atoms, 490 k-points): 33 s on 4 vCPUs (Intel Xeon 6975P-C).", "Together these used 10 vCPU-hours.", "These runs were for 5 cuts of its faces together."]}}